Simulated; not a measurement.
{"reaction": "GeCl3(NEt2) → GeCl3 + NEt2", "what": "Loss of NEt2 from trichloro(diethylamino)germane as a radical, in the gas", "ligands": {"NEt2": "diethylamido"}, "about": "Each species is calculated as one uncharged molecule in vacuum, in its lowest form found, whatever its form in a real solid, liquid or vapour. Molecules are chosen to fill series, and some have never been made.", "series": ["Loss of NEt2 from MCl3(NEt2) as a radical, in the gas", "Loss of X from GeCl3X as a radical, in the gas", "Loss of NEt2 from Ge(NEt2)Z3 as a radical, in the gas"], "method": {"program": "The DFT code, in Gaussian basis sets, with all electrons and scalar relativity (X2C).", "structures": "Shapes, conformers and spins were searched with the learned potential OrbMol-v2. The lowest few of each spin were then relaxed in PBE0-D3(BJ), which also gave the harmonic vibrations. That used x2c-TZVPPall on C and H, and the energies' basis on other atoms.", "energies": "Single points on those structures, each with a search for lower electronic states, in x2c-TZVPPall (quadruple zeta from K on) with added diffuse functions, and with no counterpoise correction. Open shells are unrestricted, and so is a singlet where that lowers it. Each species has the spin that is lowest in ωB97M-V, which is the main method. ωB97M(2) is a double hybrid.", "CCSD(T)": "On restricted Hartree–Fock orbitals, in x2c-TZVPPall, plus MP2's change on going to x2c-QZVPPall with added diffuse functions. Hf to Hg instead have cc-pwCVTZ-PP and cc-pwCVQZ-PP, with core potentials. The valence is correlated, with any shells just under it, and the rest is frozen. It isn't extrapolated to a complete basis.", "thermal_terms": "An ideal gas at 1 bar, of rigid rotors with PBE0-D3(BJ)'s unscaled harmonic vibrations. The entropy of modes under about 100 cm⁻¹ is damped by Grimme's formula. Only one conformer counts, so entropies and free energies of floppy molecules are rough. All the methods share these terms, and the spin–orbit shift.", "charges_and_bond_orders": "Intrinsic charges and spin populations come from the DFT code's own form of intrinsic atomic orbitals, and bond orders are Wiberg–Mayer indices in similar orbitals.", "spin_orbit_coupling": "Only degenerate radicals' first-order lowering is counted, from their PBE0 orbitals, or for a free atom from the DFT code's built-in PBE atom."}, "check_against_measurements": "This reaction counts as unchecked, as the check had too few cases like it. On 36 measured main-group bond enthalpies (nearly all to H, halogens or alkyls, and none of them to Ga or In), ωB97M-V is off by a mean of 10 kJ/mol (3.1%), and passes the marks that were set beforehand.", "check_of_the_search": "Of 139 random reactions that were searched again, with 2.5 times the effort and other random starts, 0 of 263 species and 2 of 32 saddles came out over 4 kJ/mol lower. The largest fall in a barrier was 41 kJ/mol (13%). The reaction enthalpies moved by a mean of 0.1 kJ/mol (0.04%). That leaves out 1 whose repeat hadn't ended.", "products_less_reactants": {"enthalpy_at_298_K_kJ_per_mol": {"ωB97M-V": 293.4, "PBE0-D3(BJ)": 280.5, "r²SCAN-D4": 263.4, "ωB97M(2)": 310.5, "CCSD(T)": 313.1}, "agreement": "The 5 values agree on its sign. They span 50 kJ/mol, or 17% of ωB97M-V's.", "its_parts_kJ_per_mol": {"ωB97M-V electronic energy": 307.5, "spin–orbit shift": 0.0, "PBE0-D3(BJ) zero-point energy": -15.8, "heating to 298 K": 1.7}, "PBE0-D3(BJ)_entropy_at_298_K_J_per_mol_K": 191, "ωB97M-V_Gibbs_energy_at_1_bar_kJ_per_mol": {"298 K": 237, "500 K": 197, "700 K": 157}, "D3(BJ)_dispersion's_part_of_PBE0's_value_kJ_per_mol": 22.5}, "the_broken_bond_in_PBE0-D3(BJ)": {"ligand": "NEt2", "distances_Å": {"Ge–N": 1.794}, "bond_order": 0.9, "relaxed_force_constant_N_per_m": 352, "ligand's_intrinsic_charge_e": -0.22, "ligand's_Bader_charge_e": -0.42, "electronic_energy_to_part_the_unrelaxed_fragments_kJ_per_mol": 314, "their_relaxation_afterwards_kJ_per_mol": {"the rest": -2, "the ligand": -19}}, "ceilings_on_the_rate": {"method": "A rough ceiling, as no path was searched: the equilibrium constant, times the rate at which the two products would rejoin if every collision of hard spheres 5 Å across did so, and at most kT/h. A barrier to rejoining, a change of spin or the need to line up makes the real rate lower, perhaps by powers of ten. It's the forward rate alone, in the high-pressure limit, so a small molecule at a reactor's pressure can be far slower, and a surface far faster. The rates aren't checked against measurements, and an error of 10 kJ/mol changes one 8-fold at 300 °C. The methods share their entropies, whose error can be tenfold too, and isn't in the spread.", "200 °C": {"log10_of_the_rate_per_s": {"ωB97M-V": -12.6, "PBE0-D3(BJ)": -11.1, "r²SCAN-D4": -9.2, "ωB97M(2)": -14.5, "CCSD(T)": -14.7}, "spread_across_methods_in_powers_of_ten": 5.5, "in_ωB97M-V": {"set_by": "the products' parting", "ΔH_kJ_per_mol": 292, "log10_of_the_prefactor_of_exp(−ΔH/RT)_per_s": 19.7}}, "300 °C": {"log10_of_the_rate_per_s": {"ωB97M-V": -6.9, "PBE0-D3(BJ)": -5.7, "r²SCAN-D4": -4.2, "ωB97M(2)": -8.5, "CCSD(T)": -8.7}, "spread_across_methods_in_powers_of_ten": 4.5, "in_ωB97M-V": {"set_by": "the products' parting", "ΔH_kJ_per_mol": 291, "log10_of_the_prefactor_of_exp(−ΔH/RT)_per_s": 19.6}}, "400 °C": {"log10_of_the_rate_per_s": {"ωB97M-V": -3.0, "PBE0-D3(BJ)": -2.0, "r²SCAN-D4": -0.6, "ωB97M(2)": -4.3, "CCSD(T)": -4.5}, "spread_across_methods_in_powers_of_ten": 3.9, "in_ωB97M-V": {"set_by": "the products' parting", "ΔH_kJ_per_mol": 290, "log10_of_the_prefactor_of_exp(−ΔH/RT)_per_s": 19.5}}}, "species": [{"species": "GeCl3(NEt2)", "name": "trichloro(diethylamino)germane", "formula": "C4H10Cl3GeN", "spin": "singlet", "starts_relaxed": {"by the learned potential": 32, "by DFT, until clearly higher": 3}, "in_PBE0-D3(BJ)": {"bonds_to_the_centre": [{"ligand": "Cl", "count": 2, "distances_Å": {"Ge–Cl": 2.125}, "bond_order": 0.89, "relaxed_force_constant_N_per_m": 261, "ligand's_intrinsic_charge_e": -0.28}, {"ligand": "Cl", "count": 1, "distances_Å": {"Ge–Cl": 2.147}, "bond_order": 0.83, "relaxed_force_constant_N_per_m": 234, "ligand's_intrinsic_charge_e": -0.31}, {"ligand": "NEt2", "count": 1, "distances_Å": {"Ge–N": 1.794}, "bond_order": 0.9, "relaxed_force_constant_N_per_m": 352, "ligand's_intrinsic_charge_e": -0.22}], "angles_degrees": {"Cl–Ge–Cl": [106, 107, 109], "Cl–Ge–N": [109, 110, 115]}, "centre's_charge_e": {"intrinsic": 1.1, "Bader": 2.03}, "dipole_moment_D": 3.07, "highest_filled_level_eV": -7.16, "orbital_gap_eV": 5.68, "zero_point_energy_kJ_per_mol": 378.1, "entropy_at_298_K_J_per_mol_K": 482, "strongest_harmonic_infrared_bands_[cm⁻¹,km/mol]": [[426, 72], [446, 79], [1214, 88], [3056, 59], [3132, 65]], "atoms_Å": "Ge 0.000 0.000 0.000; Cl 0.349 1.142 1.757; Cl -0.789 -1.897 0.624; Cl -1.541 0.923 -1.139; C 3.170 -1.661 0.038; C 2.773 -0.233 -0.299; N 1.496 -0.084 -0.987; C 1.364 -0.744 -2.282; C 2.326 -0.188 -3.314; H 3.287 -2.273 -0.858; H 4.124 -1.668 0.568; H 2.423 -2.138 0.676; H 3.543 0.231 -0.923; H 2.732 0.364 0.613; H 0.342 -0.586 -2.634; H 1.497 -1.830 -2.194; H 2.209 0.892 -3.407; H 3.366 -0.400 -3.060; H 2.128 -0.644 -4.286"}}, {"species": "GeCl3", "name": "germanium trichloride", "formula": "Cl3Ge", "spin": "doublet", "⟨S²⟩_in_ωB97M-V": 0.754, "starts_relaxed": {"by the learned potential": 16, "by DFT, until clearly higher": 3}, "in_PBE0-D3(BJ)": {"bonds_to_the_centre": [{"ligand": "Cl", "count": 3, "distances_Å": {"Ge–Cl": 2.149}, "bond_order": 0.96, "relaxed_force_constant_N_per_m": 230, "ligand's_intrinsic_charge_e": -0.26}], "angles_degrees": {"Cl–Ge–Cl": [109]}, "centre's_charge_e": {"intrinsic": 0.78, "Bader": 1.49}, "centre's_intrinsic_spin_population": 0.59, "dipole_moment_D": 1.15, "highest_filled_level_eV": -7.64, "orbital_gap_eV": 2.95, "zero_point_energy_kJ_per_mol": 9.8, "entropy_at_298_K_J_per_mol_K": 336, "strongest_harmonic_infrared_bands_[cm⁻¹,km/mol]": [[128, 3], [162, 4], [379, 9], [418, 183]], "atoms_Å": "Ge 0.000 0.000 0.000; Cl 1.586 -1.138 -0.899; Cl 0.638 2.044 0.179; Cl -0.378 -0.783 1.965"}}, {"species": "NEt2", "name": "diethylaminyl radical", "formula": "C4H10N", "smiles": "CC[N]CC", "spin": "doublet", "⟨S²⟩_in_ωB97M-V": 0.754}], "run_times": ["search over shapes, conformers and spins, with the learned potential OrbMol-v2, 3 runs (4 to 19 atoms): 15 to 140 s each on 4 vCPUs (AMD EPYC).", "PBE0-D3(BJ) relaxations and vibrations, in the DFT code (19 atoms): 503 s on 8 vCPUs (AMD EPYC).", "single points in four functionals, with PBE0's charges and bond orders, in the DFT code (19 atoms): 176 s on 8 vCPUs (AMD EPYC).", "PBE0-D3(BJ) relaxations and vibrations, in the DFT code, 2 runs (4 to 15 atoms): 48 to 241 s each on 4 vCPUs (AMD EPYC).", "single points in four functionals, with PBE0's charges and bond orders, in the DFT code, 2 runs (4 to 15 atoms): 41 to 64 s each on 4 vCPUs (AMD EPYC).", "CCSD(T) in a triple-zeta basis, and MP2 in a quadruple-zeta one, in the DFT code (19 atoms): 604 s on 32 vCPUs (AMD EPYC).", "CCSD(T) in a triple-zeta basis, and MP2 in a quadruple-zeta one, in the DFT code (4 atoms): 48 s on 8 vCPUs (AMD EPYC).", "CCSD(T) in a triple-zeta basis, and MP2 in a quadruple-zeta one, in the DFT code (15 atoms): 129 s on 16 vCPUs (AMD EPYC).", "PBE0-D3(BJ) single points of the two unrelaxed fragments, in the DFT code (4 atoms): 7 s on 8 vCPUs (AMD EPYC)."]}